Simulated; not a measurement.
{"formula": "YbBr3", "space_group": "C2/m", "property": "electric field gradients and quadrupole couplings", "method": {"name": "r²SCAN+rVV10", "program": "dft", "known_error": "In our tests on 74 crystals, none a known magnet or with a U, 83 quadrupole couplings lay typically 10% from the measured ones, but small ones can be far off, and in four salts with nearly degenerate d orbitals Fe's Mössbauer splittings were mostly 1.6 to 3 times too large."}, "notes": ["The gradients are for atoms at rest. Vzz is the tensor's principal value of largest size. A coupling is the size of eQVzz/h, for the isotope's tabulated quadrupole moment Q (Stone, IAEA, INDC(NDS)-0833, 2021). A site's number counts its element's sites in the structure's order.", "Spin–orbit coupling is left out, which can move the gradients at and beside Yb. In our tests it moved some heavy elements' by next to nothing, and Bi's in Bi₂Se₃ by over half.", "The gradients are those of the magnetic state, whose order, uneven filling of the orbitals or slight distortion can give a site a gradient or an asymmetry that the structure's symmetry forbids. Where it makes a site's atoms differ, the largest is given. An NQR line leaves out the hyperfine field of that order, which would split it.", "The remaining notes are on the crystal's structure and ground state.", "r²SCAN binds trivalent Yb too weakly, by about 0.6 eV for each Yb atom beyond its usual error, and divalent YbCl₂ by 0.4, in our tests against measurement. It also puts Yb's filled 4f levels too high, which narrows the gap of a compound of divalent Yb or closes it.", "The ground state's two gaps alone don't show whether spin–orbit coupling has inverted the bands.", "Beside the open 4f shell of trivalent Ce, Eu or Yb, the gap in r²SCAN+rVV10 usually opens at the 4f levels, and was 4 to 8 times too narrow in our tests on five oxides.", "With spin–orbit coupling a gap in r²SCAN+rVV10 is usually too narrow, unless the bands are inverted, so it needn't be nearer the real one than the gap without.", "r²SCAN+rVV10 can choose the wrong magnetic order, or give one to a crystal that really has none."], "caution": "The crystal's structure or ground state is in some doubt; see the notes after the results.", "structure": {"cell": {"a": 7.006, "b": 12.118, "c": 6.613, "beta": 110.62}, "sites": [["Yb", "4g", 0, 0.1662, 0], ["Br", "4i", 0.2364, 0, 0.2511], ["Br", "8j", 0.247, 0.1715, 0.7543]], "relaxed_in": "r²SCAN+rVV10", "starting_structure": "a guess, made by putting other elements into another crystal's structure, and relaxing or resizing it with learned potentials"}, "values": {"sites": {"Yb": {"Vzz_1e21_V_per_m2": null}, "Br1": {"Vzz_1e21_V_per_m2": -11.4, "asymmetry": 0.24, "Vzz_axis": "at 82° to its shortest bond (to Yb)", "isotope": "79Br", "quadrupole_coupling_size_MHz": 84.7, "highest_NQR_line_MHz": 42.8}, "Br2": {"Vzz_1e21_V_per_m2": -11.5, "asymmetry": 0.28, "Vzz_axis": "at 81° to its shortest bond (to Yb)", "isotope": "79Br", "quadrupole_coupling_size_MHz": 85.9, "highest_NQR_line_MHz": 43.5}}}, "ground_state": {"method": "r²SCAN+rVV10", "program": "dft", "energy_above_hull_meV_per_atom": 0, "magnetic_order": "antiferromagnetic", "kind_of_order_is_decided_in_this_method": false}, "notes_on_the_results": {"notes": ["In 10²¹ V/m², Vzz comes out as −0.26 (asymmetry 0.30) at Yb. That isn't given as a value, since the f shell may be partly filled, and this calculation can't be relied on for which of its orbitals are filled.", "By Löwdin's projections, Br1's p orbital along the axis of Vzz holds 1.81 electrons, and the two across it 1.75 each on average; Br2's p orbital along the axis of Vzz holds 1.81 electrons, and the two across it 1.74 each on average. These counts move charge from anions to cations, so they compare only between sites with like neighbours, and to about 0.03 electron. In our tests an imbalance of under 0.2 electron followed the gradient poorly.", "The remaining notes are on the crystal's structure and ground state.", "The magnetic order is undecided, since the states that were compared may fill their orbitals differently."]}, "run_times": {"this_property": ["r²SCAN+rVV10 single point with electric field gradients (8 atoms, 135 k-points, spin-polarised): 55 s on 16 vCPUs (Intel Xeon).", "r²SCAN+rVV10 single point (8 atoms, 135 k-points, spin-polarised): 34 s on 16 vCPUs (AMD EPYC).", "Together these used 24 vCPU-minutes."]}}